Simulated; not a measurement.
{"formula": "URu2Al10", "space_group": "Cmcm", "property": "magnetic ground state among collinear orders", "method": {"name": "r²SCAN", "program": "dft", "known_error": "On compounds of Ce, Yb and the actinides in our tests, it told rightly whether a magnet has a net moment or is an antiferromagnet in 29 of 41, and gave moments to 30 of 43 that have no magnetic order."}, "notes": ["The moments are spins alone, and a site's is that within a sphere whose radius is about 0.4 of its atom's shortest bond.", "The values with spin–orbit coupling rest on a further run, with no atom moved and the spins started along c. All the others leave it out.", "A partly filled 5f shell has several states in r²SCAN, and a calculation can end in one that is up to 0.1 eV per atom above the lowest, with another gap and another ranking of the magnetic orders. In our tests, r²SCAN's volumes for metals with moments on uranium ran from 4% too small to 7% too large.", "The moments on uranium are the spins alone, without the orbital moment, which opposes the spin and is usually as large or larger. The real moments on uranium, and their order, may be quite different, and in many such metals they vanish.", "DFT can miss strong correlation in the 5f bands of uranium, so the real states at the Fermi level may be quite different.", "r²SCAN can give a metal moments that are too large, or that the real one lacks, and can choose the wrong order."], "caution": "Some of these results are doubtful; see the notes after them.", "values": {"magnetic_order": "antiferromagnetic", "kind_of_order_is_decided_in_this_method": true, "net_moment_μB_per_formula_unit": 0.0, "site_moments_μB": {"U": [2.44, -2.44]}, "with_spin_orbit": {"sizes_of_spin_moments_μB": {"U": 2.26}}, "without_it_on_the_same_k_points": {"sizes_of_spin_moments_μB": {"U": 2.44}}, "list_of_orders": [{"order": "the ground state's order (spins opposed in none of the U–U pairs at 5.17 Å and all at 6.82 Å)", "energy_meV_per_magnetic_atom": -7.7}, {"order": "spins opposed in all of the U–U pairs at 5.17 Å and none at 6.82 Å", "energy_meV_per_magnetic_atom": -2.8}, {"order": "parallel spins", "energy_meV_per_magnetic_atom": 0}, {"order": "spins opposed in none of the U–U pairs at 5.17 Å and half at 6.82 Å", "energy_meV_per_magnetic_atom": 2.5}]}, "structure": {"cell": {"a": 8.999, "b": 10.261, "c": 9.069}, "sites": [["U", "4c", 0, 0.1209, 0.25], ["Ru", "8d", 0.25, 0.25, 0], ["Al", "8e", 0.2251, 0, 0], ["Al", "8f", 0, 0.1583, 0.6005], ["Al", "8f", 0, 0.3769, 0.0513], ["Al", "8g", 0.1503, 0.6304, 0.25], ["Al", "8g", 0.2273, 0.3651, 0.25]], "relaxed_in": "r²SCAN", "starting_structure": "a calculated one from the Materials Project"}, "ground_state": {"method": "r²SCAN", "program": "dft", "energy_above_hull_meV_per_atom": 0}, "notes_on_the_results": {"notes": ["By their coarse meshes of k-points, the list's energies can be several meV off.", "Spins are parallel out to 5.17 Å, and opposed in all of the U–U pairs at 6.82 Å and in all at 6.92 Å. The spins form alternating (100) layers, 4.5 Å apart.", "This is the lowest state found from ten collinear starts. The list's distances and energies, per U, are from rougher runs with fewer k-points, on the structure relaxed from parallel spins. With the full k-points, and relaxed only where that promised a gain, this state lies 6.1 meV per U below parallel spins. Relaxing this order promised next to no gain, so its structure is the one to which the parallel start relaxed. The list leaves out further states, from +3.2 up."]}}